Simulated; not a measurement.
{"formula": "LaBN", "space_group": "Cmcm", "property": "optical response and colour of a metal", "method": {"name": "r²SCAN", "program": "dft", "known_error": "In our tests on 21 metals, its reflectance near 633 nm missed the measured one by 4 percentage points in the median, but by 19 to 28 in copper, TiN and AuAl₂, and in an earlier test by 38 in VN."}, "notes": ["The spectrum is that of independent particles, without local fields or spin–orbit coupling. The free electrons' damping isn't calculated, but taken as 0.1 eV. The transitions between bands are smeared by 0.1 eV, and their lifetimes, which would smooth peaks and dips, are left out.", "A reflectance is a flat surface's at normal incidence, and the colour is that of its mirror reflection in daylight. They and ε are means over polarisations. The film is free-standing and has that mean ε, and the sunlight is AM1.5G. The sphere is far smaller than the wavelength, and a value for a range is a mean over photon energy.", "r²SCAN misplaces the f levels of La, so the transitions from or to them are unreliable.", "The lowest plasmon is taken as the first energy at which ε₁ rises through zero with an ε₂ under 2, or under 5 if that zero is sharp. The strongest peak of energy loss can lie far higher. Over 8 eV ε₁ often grazes zero, so the plasmon can be many eV wide, and another zero could have counted. Its energy hasn't been tested against measurement."], "values": {"unscreened_plasma_energy_of_free_electrons_eV": 4.33, "least_unscreened_plasma_energy_over_polarisations_eV": 2.54, "polarisation_of_plasmon_and_onset": "along c", "lowest_plasmon_eV": 12.75, "interband_onset_eV": null, "reflectance_percent": {"450 nm": 25, "550 nm": 31, "633 nm": 36, "650 nm": 37}, "permittivity_at_633_nm": {"ε1": 3.4, "ε2": 5.8}, "interband_ε2": {"0.5 eV": 6.5, "0.75 eV": 4.4, "1 eV": 4.2, "1.25 eV": 3.1, "1.5 eV": 2.9, "2 eV": 5.3, "3 eV": 5.9, "5 eV": 4.8}, "colour_CIELAB": {"L*": 63, "a*": 3, "b*": 8, "C*": 9}, "sunlight_absorbed_by_an_opaque_piece_percent": 56, "daylight_through_a_10_nm_film_percent": 55, "width_of_hyperbolic_range_eV": 0.55, "absorption_of_a_small_sphere_in_water_um2_per_um3": {"400 to 700 nm": 21, "700 to 1350 nm": 12}, "mean_interband_ε2_from_800_to_2500_nm": 3.9}, "structure": {"cell": {"a": 3.91, "b": 12.57, "c": 3.496}, "sites": [["La", "4c", 0, 0.1418, 0.25], ["B", "4c", 0, 0.4617, 0.25], ["N", "4c", 0, 0.3457, 0.25]], "relaxed_in": "r²SCAN", "starting_structure": "a calculated one, made by putting other elements into a structure from the Materials Project or the Crystallography Open Database and relaxing it with the learned potential PET-OMat"}, "ground_state": {"method": "r²SCAN", "program": "dft", "energy_above_hull_meV_per_atom": 65, "magnetic_order": "none"}, "notes_on_the_results": {"notes": ["The free electrons' plasma energy is 4.33 eV (4.2 along a, 2.5 along b and 5.7 along c). The plasmon is given for light polarised along c, where the crystal conducts best. That polarisation's ε₁ first rises through zero at 2.46 eV, but with an ε₂ of 3.4 that is too damped to count as a plasmon. With such a loss a zero counts only if its width is under a fifth of its energy, and this one's width is more than that energy. The lowest zero that is sharp, or has little loss, is the plasmon at 12.75 eV. By axis, the lowest plasmons are: 1.31 eV along a, none under 8 eV (a zero at 0.64 eV is too damped) along b and none under 8 eV (a zero at 2.46 eV is too damped) along c.", "Up to 8 eV, the mean ε₂ of the transitions between bands has local peaks of 6.9 at 2.5 eV and 6.2 at 6.9 eV. For light polarised along c, the ε₂ of the transitions between bands is already over 1 at 0.3 eV, the lowest energy that is looked at, so no onset is given. A clear window, in which it stays under 1 just above the plasmon, is looked for only where the plasmon lies under 5 eV.", "At 633 nm, by axis, ε is 3.5 + 7.7i along a, 9.3 + 5.8i along b and −2.6 + 3.9i along c. Depending on the polarisation, it reflects 32% along a, 31% along b and 47% along c, a contrast of 16 points.", "Between 0.5 and 5 eV, a small sphere of it in water absorbs with its most prominent peak at 1.16 eV, where its cross-section for each volume is 24 μm² per μm³ and ε is −3.3 + 1.9i for the polarisation that absorbs most. By 5 eV that cross-section has risen further, to 33. The sphere's plasmon needs ε₁ near −3.5 and a small ε₂.", "From 1.20 eV to 1.75 eV the crystal is hyperbolic: ε₁ is negative for one polarisation and positive for another, and in both larger in size than ε₂. The loss matters least at 1.52 eV, where ε is 4.3 + 1.9i along a, 9.3 + 5.7i along b and −8.5 + 2.7i along c. Its lower end is set by the positive ε₁, and just beyond it ε is 6.2 + 6.3i along b. Its upper end is set by the negative ε₁, and just beyond it ε is −3.5 + 3.5i along c."]}, "run_times": {"this_property": ["r²SCAN single point with independent-particle optics (6 atoms, 672 k-points, 336-point k-mesh for the optics, 72 bands, k·p interpolation between the k-points): 45 s on 4 vCPUs (AMD EPYC)."]}}